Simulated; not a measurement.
{"formula": "Rb2CuPS4", "space_group": "Fddd", "property": "band gap", "method": {"name": "HSE06, without phonons or spin–orbit coupling, but for the values that name the coupling", "program": "dft", "known_error": "In our tests on 80 compounds of Cu or Ag, HSE06 missed the measured gap by 0.35 eV on average, and was usually too narrow."}, "notes": ["HSE06's band edges were sought on its k-mesh, at points where the ground state's bands lie at or near their edges, and where its own levels pointed to a narrower gap. So a place that symmetry doesn't fix is usually taken from those bands, and is only rough.", "Coordinates of k are in the reciprocal axes of the conventional cell."], "values": {"band_gap_eV": 2.82, "gap_type": "indirect", "valence_top_at": "near k = (0.58, 0, 0)", "conduction_bottom_at": "Γ", "least_direct_gap_eV": 2.87, "least_direct_gap_at": "near k = (0.53, 0, 0)", "band_gap_with_spin_orbit_eV": 2.82}, "structure": {"origin_choice": 2, "cell": {"a": 5.747, "b": 12.62, "c": 23.183}, "sites": [["Rb", "16g", 0.125, 0.125, 0.302], ["Cu", "8a", 0.125, 0.125, 0.125], ["P", "8b", 0.125, 0.125, 0.625], ["S", "32h", 0.0877, 0.2819, 0.8249]], "relaxed_in": "r²SCAN+rVV10", "starting_structure": "a calculated one from the Alexandria database"}, "ground_state": {"method": "r²SCAN+rVV10", "program": "dft", "energy_above_hull_meV_per_atom": 68, "band_gap_eV": 1.77, "magnetic_order": "none"}, "notes_on_the_results": {"notes": ["Spin–orbit coupling doesn't change the gap in r²SCAN on this structure, and so is taken not to change HSE06's."]}, "run_times": {"this_property": ["HSE06 single point with band energies (16 atoms, 30 k-points, bands at 5 k-points): 32 s on 16 vCPUs (Intel Xeon).", "r²SCAN single point, 2 runs (16 atoms): 12 s (20 k-points) and 31 s (120 k-points) on 4 vCPUs (Intel Xeon).", "r²SCAN single point with band energies (16 atoms, 20 k-points, bands at 42 k-points): 10 s on 16 vCPUs (Intel Xeon).", "r²SCAN single point with band energies, 2 runs (16 atoms, 20 k-points): 18 s (bands at 23 k-points) and 19 s (bands at 15 k-points) on 4 vCPUs (Intel Xeon).", "r²SCAN+SOC single point with band energies (16 atoms, 20 k-points, with a search for the band edges over many further k-points): 23 s on 16 vCPUs (Intel Xeon).", "Together these used 23 vCPU-minutes.", "Of these, the runs added for a study of the band edges with spin–orbit coupling (methods run: r²SCAN, r²SCAN+SOC) used 14 vCPU-minutes.", "A calculation may also rest on runs that weren't added for it."]}}